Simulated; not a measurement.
{"formula": "LaRh5SnP2", "space_group": "P4/mmm", "property": "Bader charges", "method": {"name": "r²SCAN, with Bader's analysis of the density", "program": "our DFT code", "known_error": "In our tests on over 100 crystals, our DFT code's and VASP's mean charges of an element differed by 0.01 e in the median, and by about 0.3 e at most, in perchlorates, where our DFT code's match a calculation with all the electrons."}, "notes": ["Sites are numbered by element in the order of the structure's list, and are given only where an element's atoms differ by 0.05 e or more.", "A Bader charge is not an oxidation state: in a salt it's usually smaller, and in an alloy it also counts how the atoms share the space.", "Our own script averages the atoms' charges, and gives any maximum of the density on a bond between two like atoms of a non-metal or metalloid to those atoms.", "Electrons between the atoms, as in an electride, count as an atom's unless the density has a maximum there.", "The values leave out spin–orbit coupling."], "structure": {"cell": {"a": 4.066, "c": 10}, "sites": [["La", "1a", 0, 0, 0], ["Rh", "1c", 0.5, 0.5, 0], ["Rh", "4i", 0, 0.5, 0.3267], ["Sn", "1b", 0, 0, 0.5], ["P", "2h", 0.5, 0.5, 0.2271]], "relaxed_in": "r²SCAN", "starting_structure": "a calculated one from the Alexandria database"}, "values": {"mean_charges_e": {"La": 1.61, "Rh": -0.44, "Sn": 0.77, "P": -0.08}, "charges_of_unlike_sites_e": {"Rh1": -0.86, "Rh2": -0.34}, "mean_basin_volumes_Å3": {"La": 22.0, "Rh": 19.3, "Sn": 16.8, "P": 15.0}}, "ground_state": {"method": "r²SCAN", "program": "our DFT code", "energy_above_hull_meV_per_atom": 71, "magnetic_order": "none"}, "run_times": {"this_property": ["Our DFT code, r²SCAN single point with Bader charges (9 atoms, 576 k-points): 75 s on 4 vCPUs (Intel Xeon)."]}}